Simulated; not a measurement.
{"formula": "Ca4Mg[B4O6(OH)6](CO3)2", "space_group": "C2/m", "property": "effective masses", "method": {"name": "r²SCAN+rVV10 without spin–orbit coupling or phonons, as the bare bands' conductivity masses, averaged over each edge's carriers at 300 K", "program": "The DFT code and BoltzTraP2 26.3.1", "known_error": "We have no test on bands as narrow as its holes', whose masses depend strongly on the functional, and whose real carriers often hop as small polarons, while in our tests the electrons' masses of 12 semiconductors were 8% off HSE06's."}, "notes": ["A carrier's mass is the harmonic mean over directions.", "The distance to the next band is the least at one k-point, among the states within 0.1 eV of the edge.", "Values are capped at 50 mₑ. A heavier mass is only rough, and the interpolation's noise can make it far too light.", "Coordinates of k are in the reciprocal axes of the conventional cell.", "The remaining notes are on the crystal's structure and ground state.", "The gap in r²SCAN+rVV10 is typically 20 to 30% too narrow, by our tests."], "structure": {"cell": {"a": 17.286, "b": 8.53, "c": 4.447, "beta": 101.37}, "sites": [["Ca", "8j", 0.1569, 0.2332, 0.1442], ["Mg", "2a", 0, 0, 0], ["H", "4i", 0.2181, 0, 0.6795], ["H", "8j", 0.0073, 0.3968, 0.2105], ["B", "4h", 0, 0.2288, 0.5], ["B", "4i", 0.099, 0, 0.6141], ["C", "4i", 0.3101, 0, 0.2546], ["O", "4i", 0.1025, 0, 0.303], ["O", "4i", 0.1803, 0, 0.8139], ["O", "4i", 0.3532, 0, 0.0503], ["O", "8j", 0.0455, 0.3271, 0.3255], ["O", "8j", 0.0569, 0.138, 0.7189], ["O", "8j", 0.2128, 0.3679, 0.6491]], "relaxed_in": "r²SCAN+rVV10", "starting_structure": "a measured one from the Crystallography Open Database"}, "values": {"electron_mass_mₑ": 1.8, "electron_masses_by_direction_mₑ": {"along b": 1.3, "at 2° from c": 1.3, "at 2° from the normal to the bc plane": 8.3}, "electron_density_of_states_mass_mₑ": 1.8, "effective_density_of_conduction_states_at_300_K_per_cm3": 5.9e+19, "conduction_bottom_at": "Γ", "distance_to_the_next_conduction_band_eV": 0.71, "hole_mass_mₑ": 6.6, "hole_masses_by_direction_mₑ": {"along b": 4.3, "at 2° from c": 4.8, "at 2° from the normal to the bc plane": "over 50"}, "hole_density_of_states_mass_mₑ": 7.5, "effective_density_of_valence_states_at_300_K_per_cm3": 5.1e+20, "valence_top_at": "zone-boundary point k = (1, 0, −0.5)", "distance_to_the_next_valence_band_eV": 0.03}, "ground_state": {"method": "r²SCAN+rVV10", "program": "dft", "energy_above_hull_meV_per_atom": 32, "magnetic_order": "none"}, "notes_on_the_results": {"notes": ["Holes, whose edge lies at the zone-boundary point k = (1, 0, −0.5): 4.27 mₑ along b, 4.85 at 2° from c and 67 at 2° from the normal to the bc plane, with a harmonic mean of 6.60. Their density-of-states mass, with all bands and valleys, is 7.46 mₑ. At the edge's own wavevector, the next band lies 0.18 eV lower. Among the states within 0.1 eV of the edge, that vertical distance falls to about 0.03 eV."]}, "run_times": {"this_property": ["r²SCAN+rVV10 single point with band energies, 6 runs (35 atoms, 32 k-points): from 7 s (bands at 1 k-point) to 46 s (bands at 320 k-points) on 16 vCPUs (AMD EPYC), summing to 2.8 min.", "BoltzTraP2, band interpolation and Boltzmann transport (35 atoms, 8 bands, 396 irreducible k-points): 6 s on 4 vCPUs (AMD EPYC).", "Together these used 45 vCPU-minutes."]}}